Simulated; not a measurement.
{"formula": "In2CrTiF8", "space_group": "P-1", "property": "effective masses", "method": {"name": "r²SCAN+U+rVV10 without spin–orbit coupling or phonons, as the bare bands' conductivity masses, averaged over each edge's carriers at 300 K", "program": "The DFT code and BoltzTraP2 26.3.1"}, "notes": ["A carrier's mass is the harmonic mean over directions.", "The distance to the next band is the least at one k-point, among the states within 0.1 eV of the edge.", "Spin–orbit coupling on its heavy atoms can change the masses markedly.", "The moments are held in their order, which a real crystal may have lost at 300 K. Another order, even of nearly the same energy, can halve or double a heavy mass.", "Values are capped at 50 mₑ. A heavier mass is only rough, and the interpolation's noise can make it far too light.", "These masses can depend strongly on the U, and with the same U two codes differed by a quarter in one of our tests. Real carriers in such a crystal may hop as small polarons, which are left out.", "The remaining notes are on the crystal's structure and ground state.", "In our tests on five chlorides and bromides, the gap in r²SCAN with a U was up to 1.5 eV too narrow. We have tested no fluoride, whose gap may be several eV too narrow.", "r²SCAN+U+rVV10 can choose the wrong magnetic order, or give one to a crystal that really has none."], "caution": "Some of these results are doubtful; see the notes after them.", "values": {"electron_mass_mₑ": 3.9, "electron_masses_by_direction_mₑ": {"along [101]": 1.7, "at 7° from [10−1]": 7.2, "at 5° from the normal to the ac plane": 30}, "electron_density_of_states_mass_mₑ": 5.3, "effective_density_of_conduction_states_at_300_K_per_cm3": 3.1e+20, "distance_to_the_next_conduction_band_of_its_spin_eV": 0.06, "hole_mass_mₑ": 2.0, "hole_masses_by_direction_mₑ": {"along c": 0.85, "at 2° from a": 2.8, "normal to the ac plane": "over 50"}, "hole_density_of_states_mass_mₑ": 3.4, "effective_density_of_valence_states_at_300_K_per_cm3": 1.5e+20, "distance_to_the_next_valence_band_of_its_spin_eV": 0.08}, "structure": {"cell": {"a": 5.033, "b": 7.09, "c": 5.421, "alpha": 106.63, "beta": 89.7, "gamma": 111.28}, "sites": [["In", "2i", 0.2744, 0.4983, 0.2421], ["Cr", "1d", 0.5, 0, 0], ["Ti", "1b", 0, 0, 0.5], ["F", "2i", 0.2162, 0.7213, 0.9373], ["F", "2i", -0.0047, 0.7203, 0.4334], ["F", "2i", 0.3666, 0.0867, 0.3315], ["F", "2i", 0.2366, 0.0831, 0.8422]], "relaxed_in": "r²SCAN+U+rVV10 (U = 1 eV on Cr and 1.4 eV on Ti)", "starting_structure": "a calculated one from the Alexandria database"}, "ground_state": {"method": "r²SCAN+U+rVV10", "program": "dft", "energy_above_hull_meV_per_atom": 0, "magnetic_order": "antiferromagnetic"}, "notes_on_the_results": {"notes": ["Holes: 0.85 mₑ along c, 2.83 at 2° from a and 99 normal to the ac plane, with a harmonic mean of 1.95. Their density-of-states mass, with all bands and valleys, is 3.36 mₑ. At the edge's own wavevector, the next band of its spin lies 0.19 eV lower. Among the states within 0.1 eV of the edge, that vertical distance falls to about 0.08 eV.", "The magnetic cell is twice as large as the crystal's primitive cell. That folds the bands, so the next band can be the same one, brought from another wavevector.", "The remaining notes are on the crystal's structure and ground state.", "The crystal's strongest bonds, judged by their lengths, formed layers before its relaxation, and now form a three-dimensional network."], "on_the_method": {"known_error": "We have no test on magnets or on bands as narrow as its electrons', whose masses depend strongly on the functional and the U, and whose real carriers often hop as small polarons."}}, "run_times": {"this_property": ["r²SCAN+U+rVV10 single point with band energies, 5 runs (24 atoms, 120 k-points, spin-polarised): from 39 s (bands at 91 k-points) to 78 s (bands at 320 k-points) on 16 vCPUs (AMD EPYC), summing to 5.0 min.", "BoltzTraP2, band interpolation and Boltzmann transport (24 atoms, 12 bands, 612 irreducible k-points): 10 s on 4 vCPUs (AMD EPYC).", "Together these used 81 vCPU-minutes."]}}